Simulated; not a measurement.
{"formula": "AuIn3O6", "space_group": "P-1", "property": "orbital make-up of the electronic states", "method": {"name": "r²SCAN, with Löwdin's projections of the states", "program": "our DFT code", "known_error": "In our tests on 61 crystals, our DFT code and VASP agreed within 0.05 eV on a centre and 1 point on a share nine times in ten, but another choice of orbitals often changes a share by 10 to 60% of itself, and typically moves a centre by 0.1 eV, or by 0.3 for an early metal's d and 0.7 for a metal's p."}, "notes": ["Our DFT code projects the states on free atoms' orbitals, made orthogonal by Löwdin's method, and our own script averages over energy, so counts and shares are approximate.", "A shell's centre is the mean energy of the middle 80% of its filled states, over all its element's atoms, and its marks are the means around their 10% and 90% points. Its count includes its share of the bonds, so a formally empty shell has one too.", "What a shell has below the lowest energy that is counted, as in the 2s bands of N, O and F, is left out, so its count can be short.", "Energies are from the valence-band top, and states are counted down to −12 eV, or −17 for In 5s. A shell may have gaps between its marks, so its centre is a mean and needn't be a level. Weight in a distant band can pull a mark far out, and the centre too.", "The shares of the highest filled and the lowest empty state are means over any states that are degenerate with them. Those within 0.3 eV can differ, since a flatter band nearby can outweigh that state.", "The rest of the states lies in shells that aren't named, such as most elements' outer s, or in no orbital, as between the atoms. At the lowest empty state it is so large that the named shells are a poor description. Most metals' empty p shells aren't projected on, so their neighbours' counts and shares take in part of that weight.", "These states are calculated without spin–orbit coupling, which would split Au 5d and In 5p.", "The remaining notes are on the crystal's structure and ground state.", "The gap of an oxide of Zn, Cd, In or tetravalent Sn in r²SCAN is often half the real one."], "structure": {"cell": {"a": 3.348, "b": 5.414, "c": 6.964, "alpha": 88.53, "beta": 78.33, "gamma": 89.06}, "sites": [["Au", "1a", 0, 0, 0], ["In", "1b", 0, 0, 0.5], ["In", "2i", 0.3833, 0.5277, 0.7626], ["O", "2i", 0.1162, 0.1949, 0.2223], ["O", "2i", 0.1775, 0.6717, 0.0938], ["O", "2i", 0.4715, 0.255, 0.5409]], "relaxed_in": "r²SCAN", "starting_structure": "a calculated one, made by putting other elements into a structure from the Materials Project or the Crystallography Open Database and relaxing it with the learned potential PET-OMat"}, "values": {"filled_shells": {"Au 5d": {"electrons_per_atom": 8.8, "centre_eV": -3.75, "lower_mark_eV": -6.3, "upper_mark_eV": -1.0}, "In 5s": {"electrons_per_atom": 0.6, "centre_eV": -4.89, "lower_mark_eV": -6.6, "upper_mark_eV": -2.5}, "In 5p": {"electrons_per_atom": 0.7, "centre_eV": -3.23, "lower_mark_eV": -5.7, "upper_mark_eV": -1.3}, "O 2p": {"electrons_per_atom": 4.9, "centre_eV": -2.54, "lower_mark_eV": -5.7, "upper_mark_eV": -0.6}}, "shares_within_0.3_eV_of_the_valence_band_top_percent": {"O 2p": 81, "Au 5d": 15, "In 5p": 1, "the rest": 3}, "shares_within_0.3_eV_of_the_conduction_band_bottom_percent": {"In 5s": 48, "O 2p": 7, "Au 5d": 5, "In 5p": 3, "the rest": 37}, "shares_of_the_highest_filled_state_percent": {"O 2p": 88, "Au 5d": 9, "the rest": 3}, "shares_of_the_lowest_empty_state_percent": {"In 5s": 52, "Au 5d": 5, "O 2p": 2, "In 5p": 1, "the rest": 40}}, "ground_state": {"method": "r²SCAN", "program": "our DFT code", "energy_above_hull_meV_per_atom": 31, "magnetic_order": "none"}, "run_times": {"this_property": ["Our DFT code, r²SCAN single point with density of states (10 atoms, 160 k-points, 1,360-point k-mesh for the density of states): 30 s on 16 vCPUs (AMD EPYC)."]}}